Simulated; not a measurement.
{"formula": "La3PS2", "space_group": "P-3m1", "property": "orbital make-up of the electronic states", "method": {"name": "r²SCAN+rVV10, with Löwdin's projections of the states", "program": "our DFT code", "known_error": "In our tests on 61 crystals, our DFT code and VASP agreed within 0.05 eV on a centre and 1 point on a share nine times in ten, but another choice of orbitals often changes a share by 10 to 60% of itself, and typically moves a centre by 0.1 eV, or by 0.3 for an early metal's d and 0.7 for a metal's p."}, "notes": ["Our DFT code projects the states on free atoms' orbitals, made orthogonal by Löwdin's method, and our own script averages over energy, so counts and shares are approximate.", "A shell's centre is the mean energy of the middle 80% of its filled states, over all its element's atoms, and its marks are the means around their 10% and 90% points. Its count includes its share of the bonds, so a formally empty shell has one too.", "Energies are from the Fermi level, and states are counted down to −12 eV, or −17 for La 5d, P 3p and S 3p. A shell may have gaps between its marks, so its centre is a mean and needn't be a level. Weight in a distant band can pull a mark far out, and the centre too.", "Densities of states are of both spins, and are converged to about 5%, except beside narrow peaks and in dips. Those at the Fermi level are averaged over about 0.1 eV, so beside a steep edge they take in its tail.", "The rest of the states lies in shells that aren't named, such as most elements' outer s, or in no orbital, as between the atoms. Most metals' empty p shells aren't projected on, so their neighbours' counts and shares take in part of that weight.", "The d shell of La is wide enough to take in part of the neighbours' states, so its weight in the filled states and at the Fermi level can be too high.", "The f shell of La is empty in the free atom, so its count is mixed in from other states, and its weight in the filled states and at the Fermi level depends much on the projection."], "caution": "The crystal's structure or ground state is in some doubt; see the notes after the results.", "structure": {"cell": {"a": 4.196, "c": 10.247}, "sites": [["La", "1a", 0, 0, 0], ["La", "2d", "1/3", "2/3", 0.3349], ["P", "1b", 0, 0, 0.5], ["S", "2d", "1/3", "2/3", 0.8368]], "relaxed_in": "r²SCAN+rVV10", "starting_structure": "a calculated one from the Open Quantum Materials Database"}, "values": {"filled_shells": {"La 5d": {"electrons_per_atom": 2.0, "centre_eV": null, "lower_mark_eV": null, "upper_mark_eV": -0.4}, "La 4f": {"electrons_per_atom": 0.2, "centre_eV": -2.46, "lower_mark_eV": -4.8, "upper_mark_eV": -0.2}, "P 3p": {"electrons_per_atom": 3.8, "centre_eV": -2.58, "lower_mark_eV": -3.2, "upper_mark_eV": -2.2}, "S 3p": {"electrons_per_atom": 4.5, "centre_eV": -4.55, "lower_mark_eV": -5.2, "upper_mark_eV": -3.8}}, "states_at_the_fermi_level_per_eV_per_atom": 0.4, "mean_states_per_eV_per_atom_in_ranges_from_the_fermi_level": {"−1.5 to 0 eV": 0.22, "−0.3 to 0 eV": 0.37, "0 to 0.3 eV": 0.51, "0 to 1.5 eV": 0.78}, "shares_at_the_fermi_level_percent": {"La 5d": 72, "La 4f": 15, "S 3p": 4, "P 3p": 3, "the rest": 5}, "states_at_the_fermi_level_per_eV_per_atom_of_its_element": {"La 5d": 0.58, "La 4f": 0.12, "P 3p": 0.07, "S 3p": 0.051}}, "ground_state": {"method": "r²SCAN+rVV10", "program": "our DFT code", "energy_above_hull_meV_per_atom": 13, "magnetic_order": "none"}, "notes_on_the_results": {"notes": ["Part of La 5d lies far down, among the s bands, which pull its lower mark down to −9.2 eV, and can pull its centre too, which comes out at −3.34 eV, so neither is given as a value.", "Within 1.5 eV of the Fermi level the density of states, per eV and atom and averaged over about 0.1 eV, is highest (2.07) at the upper end of that range. Within 1.5 eV of the Fermi level it is lowest (0.029) at the lower end of that range.", "The remaining notes are on the crystal's structure and ground state.", "The crystal lies 13 meV per atom above another structure of this formula, one from Alexandria in space group Immm."]}, "run_times": {"this_property": ["Our DFT code, r²SCAN+rVV10 single point with density of states (6 atoms, 400 k-points, 2,268-point k-mesh for the density of states): 13 s on 16 vCPUs (AMD EPYC)."]}}